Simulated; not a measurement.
{"fragment": "CH2", "formula": "CH2", "face": "MnP-type RhSi(011)", "about": "Part of a network of reactions for the thermal atomic layer deposition of RhSi on itself. The slab was cut from the crystal at rev-vdW-DF2's lattice (a = 5.570, b = 3.107, c = 6.393 Å), and is 7.0 Å thick, with its lowest 50% of atoms held and Si outermost. In rev-vdW-DF2 it had the lowest surface energy of 38 endings of 9 low-index faces that aren't polar, each in its smallest cell, at chemical potentials midway between those of the film's equilibria with its two neighbouring solids. In rev-vdW-DF2's tests of this slab with Cl, CO and an adatom, a finer k-mesh than the energies' moved an energy of adsorption by up to 0.02 eV (1.2%), and more held layers by 0.05 eV (3.8%), where the percentages are of those energies' mean size. The film is taken to be this form of the crystal, though it may grow in another, or be amorphous.", "method": "Plane-wave PAW DFT. rev-vdW-DF2 made the structures and vibrations, from starts that learned potentials proposed, and r²SCAN+rVV10, optB88-vdW and RPBE are single points on those structures. optB88-vdW is close kin to rev-vdW-DF2, so their agreement shows little, and RPBE has no dispersion, so it binds large fragments too weakly. A star marks what is adsorbed. Each fragment is alone in its cell on a clean face, where a film that grows is crowded and rough. Energies are electronic, with no zero-point energy unless they say so. The slab is Rh48Si48, with its lowest 48 atoms held, in a cell of 1.58 nm² by 22.5 Å, with a dipole correction. Its k-mesh is 2×2 shifted for structures and 2×2 shifted for energies, which are extrapolated from a Gaussian smearing of 0.2 eV. Each energy had a search for lower electronic states. rev-vdW-DF2's also tested for a magnet, and the other methods have spin only where it found one. Free molecules and solids were relaxed in rev-vdW-DF2 too, in cells and meshes of their own, and each method has one cutoff for them and the slab. Atoms count as bonded within 1.22 times the sum of their covalent radii plus 0.1 Å, and hollows of different stacking aren't told apart. Wavenumbers are with the slab held still, so by the reduced mass the stretch of a bond to one of its atoms is too low, by up to about half where that atom is much the lighter.", "search": "The learned potential PET-MAD relaxed 32 starts, which were made by docking it at random sites. It then tried 16 changes to the lowest. Another learned potential relaxed 96 more starts. DFT relaxed 2 of the proposed structures.", "known_errors": ["Against 9 binding energies of H, O and small molecules on Ru, Rh and Ir, derived from measurements, the mean absolute error was 0.33 eV (29% of the mean size) in rev-vdW-DF2, 0.49 (43%) in r²SCAN+rVV10, 0.33 (29%) in optB88-vdW and 0.29 (25%) in RPBE. In rev-vdW-DF2, all of them were too strong. RPBE's error is mostly that of NH₃ and two alkanes, which it binds too weakly or not at all. In rev-vdW-DF2, 7 differences between them of over 0.2 eV (0.61 on average) were 25% off, and 100% had the right sign. So rev-vdW-DF2 missed our pass mark (0.2 eV and 25%, with differences under 50% off and 85% right in sign). Trends between faces are barely tested. No measured case had a halogen, a precursor or a large ligand, or was on Mo or a compound.", "A random 75 early fragments were searched again, about three times as hard and from another seed. In rev-vdW-DF2 that found a state over 0.1 eV lower (3% of a mean formation energy) in 6 of them, by at most 0.8 eV. The larger ones among them had had about 50 to 65 starts on PET-MAD, where later ones have 112."], "formation_energy_eV": {"reaction": "CH4(g) → CH2* + H2(g)", "rev-vdW-DF2": 0.91, "r²SCAN+rVV10": 0.94, "optB88-vdW": 0.91, "RPBE": 1.33, "range": "0.42 eV, 41% of their mean size (0.03 eV without RPBE)", "signs": "agree"}, "in_rev-vdW-DF2": {"bonded": "C to 1 Rh and 1 Si", "bonds_to_the_slab_Å": {"C1–Si(s)": [1.83], "C1–Rh(s)": [2.26]}, "own_bonds_Å": {"C1–H2": 1.1, "C1–H3": 1.09}, "bader_charge_e": -0.82, "bader_charges_e": {"C1": -0.88, "H2": 0.03, "H3": 0.03}, "work_function_eV": {"clean": 4.84, "with_it": 4.81}, "d_band_centre_of_the_bonded_atoms_when_clean_eV": -2.06, "largest_move_of_a_slab_atom_Å": 0.25, "wavenumbers_cm-1": "180 301 621 688 735 822 1335 2987 3080", "poses_and_their_eV_above_it_on_the_structures_mesh": [["C to 1 Rh and 1 Si", 0.0], ["C to 1 Rh and 1 Si", 0.02]], "structure_Å": "C1 0.00 0.00 1.30; H2 0.65 -0.83 1.61; H3 -0.03 0.81 2.03; Rh(s) 0.51 0.80 -0.75; Si(s) -1.45 -0.38 0.24"}, "run_times": ["a search for a fragment's poses with the learned potential PET-MAD (99 atoms): 173 s on 16 vCPUs (AMD EPYC).", "relaxations with a learned potential, and not DFT (99 atoms): 8 s on one shared H100.", "rev-vdW-DF2 relaxation of a slab, 3 runs (96 to 99 atoms): 34 to 123 s each on 16 vCPUs (AMD EPYC).", "rev-vdW-DF2 single point on a slab, with a search for lower electronic states, 3 runs (96 to 99 atoms): 20 to 440 s each on 16 vCPUs (AMD EPYC).", "r²SCAN+rVV10 single point on a slab, with a search for lower electronic states, 2 runs (96 to 99 atoms): 98 to 168 s each on 16 vCPUs (AMD EPYC).", "optB88-vdW single point on a slab, with a search for lower electronic states, 2 runs (96 to 99 atoms): 34 to 69 s each on 16 vCPUs (AMD EPYC).", "RPBE single point on a slab, with a search for lower electronic states, 2 runs (96 to 99 atoms): 19 to 61 s each on 16 vCPUs (AMD EPYC, Intel Xeon).", "rev-vdW-DF2 force constants of an adsorbate by finite differences in the DFT code (99 atoms): 430 s on 16 vCPUs (AMD EPYC)."]}